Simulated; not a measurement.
{"material": "amorphous SiO₂/largely crystalline HfO₂ with an oxide layer of 75% Gd and 25% Dy", "family": "dipole layers between amorphous silica and largely crystalline hafnia", "design": {"dopant": "Dy", "codopant": "Gd", "share": 75}, "added_cations_1e14_per_cm2": {"Dy": 1.81, "Gd": 5.44}, "method": "Learned potentials made this structure. NEP89 quenched the two films, and PET-MAD relaxed them, and then, with every mass set to 25 u, melted the middle of the stack at 5000 K, held it at 3200 K for 4.5 ps, cooled it to 1400 K in 9 ps and then to 100 K, and relaxed it. r²SCAN in VASP at 420 eV (PAW, Γ point, dipole correction) then relaxed it for up to 12 steps, towards 0.12 eV/Å. Atoms tagged 0 stayed where the potentials put them, and those tagged 2 moved as one body. A threshold shift is the vacuum step of a blank, which is the same stack with a layer of HfO₂, less this stack's. The learned potential is poor for open 4f shells, so it melted Y in place of Dy, and only the DFT relaxation tells the two apart. There Dy is trivalent, with its 4f electrons held in the core, so their levels are left out of the gap. The learned potential is poor for open 4f shells, so it melted Y in place of Gd, and only the DFT relaxation tells the two apart. There Gd is trivalent, with its 4f electrons held in the core, so their levels are left out of the gap. Our DFT code has no PAW file of Eu, Gd or Yb with 4f in the core, so VASP calculated these cells. The undoped ones are our DFT code's.", "check_against_measurements": "This method missed its check: for six elements, differences between mean shifts were 0.32 V off, where 0.25 was allowed and predicting no change gives 0.44. That supports a large change's direction, and not its size. The other quantities are unchecked. Measured with Dy alone, in other stacks: about −0.25 V from a 1 nm cap, of which an unknown share reached the interface (Van Elshocht et al., Journal of Vacuum Science and Technology B 27, 209, 2009). Measured with Gd alone, in other stacks: about −0.35 V from a cap of unknown dose, though +0.11 V without the gate's silicon overlayer (Caraveo-Frescas et al., Applied Physics Letters, 2012).", "limits": "There is no silicon channel, gate metal or fixed charge, and the layer was put at the interface by hand. The potentials have no explicit long-range electrostatics. PET-MAD's energies favour large dipoles more than r²SCAN's do, so it probably exaggerates differences between layers. The slab's free faces can set its gap. The melt's height is fixed by an assumed volume for each oxide, which the added thickness mostly repeats.", "note": "This is one small glass. Its step scatters from glass to glass by 0.6 to 1.2 V, depending on the layer, so only the mean of many is a prediction. A state's shares are of its weight inside VASP's PAW spheres, and another division would give other shares.", "caution": "Some of these results are doubtful; see the notes after them.", "zero_of_the_shifts": "The blank only adds HfO₂ to HfO₂, which should shift nothing, yet its vacuum step lies 0.26 ± 0.05 V from that of the stack with no layer, for an unknown cause. So the zero of these shifts is unsure by about that much, and those from the blank were mostly more negative than the measured ones.", "threshold_shift_of_all_cells_V": {"mean": -0.475, "standard_error": 0.069, "cells": 128, "mean_from_the_stack_with_no_layer": -0.21}, "r2SCAN": {"vacuum_step_hafnia_less_silica_eV": -1.435, "slab_gap_eV": 4.082, "highest_filled_state_shares": {"O": 0.94, "Si": 0.0, "Hf": 0.06, "Gd": 0.0, "Dy": 0.0}, "lowest_empty_state_shares": {"O": 0.15, "Si": 0.0, "Hf": 0.71, "Gd": 0.13, "Dy": 0.0}, "threshold_shift_V": 0.07, "largest_force_left_eV_per_angstrom": 0.081, "dopants": {"Dy": {"effective_coordination_number": 4.93, "oxygen_bond_angstrom": 2.231, "share_of_its_oxygens_on_Si": 0.6, "share_of_its_oxygens_on_Hf": 0.5}, "Gd": {"effective_coordination_number": 5.25, "oxygen_bond_angstrom": 2.278, "share_of_its_oxygens_on_Si": 0.44, "share_of_its_oxygens_on_Hf": 0.63}}, "Si_O_Si_bridges": 38, "oxygens_on_one_Si": 20, "O_O_bonds": 0}, "structure_from_the_learned_potentials": {"cell_angstrom": [10.5, 10.5, 29.0], "elements": "O O O O O Si Si O Si Si Si Si O O O O O O Si O O O Si O Si Si O Si Si O O O O O O Si O O O O Si O O O O Si Si Si O O O Si Si Si O O O O O O O Si O O O Si O O Si Si O O Hf O O O Hf Hf O O O O Hf O O Hf O O Hf O Hf O O O Hf O O O O O Hf Hf O O O O O O O Hf O O O O O O O Hf Hf Hf Hf O O O O O Hf O O Hf Hf O O Hf Hf O O Hf Hf O Hf Hf O O O Gd O Gd O O Gd Dy O O O Gd Gd Dy O O O O O Gd", "tags": "00011101110100101100001110110011101000110001010010101100001001111000111112211211212111211122221112222112222221121112112221112222221211211211122111111111111111111111", "positions_angstrom": [[0.65, 7.372, 8.486], [7.923, 1.244, 8.715], [8.606, 9.774, 5.702], [10.426, 3.13, 12.337], [0.696, 9.171, 10.266], [7.918, 6.621, 9.847], [7.054, 9.508, 6.145], [6.865, 7.249, 11.012], [8.126, 2.827, 9.066], [2.939, 3.305, 11.616], [3.577, 5.791, 7.077], [5.225, 7.225, 11.175], [9.646, 9.429, 8.01], [1.666, 3.479, 5.15], [6.89, 4.904, 16.185], [0.365, 2.667, 7.248], [9.012, 7.863, 10.072], [4.771, 6.137, 10.075], [6.63, 6.561, 6.88], [2.725, 1.775, 6.772], [2.504, 6.864, 6.478], [7.392, 6.573, 8.325], [0.276, 2.505, 10.903], [1.801, 2.902, 10.476], [6.03, 3.188, 11.214], [6.426, 0.661, 8.452], [5.514, 0.486, 9.777], [10.301, 6.364, 14.464], [10.016, 9.482, 6.442], [9.395, 3.806, 5.377], [9.503, 2.905, 9.953], [8.523, 5.342, 10.513], [4.768, 8.665, 10.644], [0.58, 0.2, 6.259], [6.231, 4.521, 12.13], [1.262, 1.297, 7.261], [8.175, 3.65, 7.69], [7.003, 2.709, 5.451], [6.723, 3.343, 9.745], [2.933, 4.921, 11.371], [0.353, 3.848, 6.101], [1.536, 0.612, 8.69], [5.041, 6.431, 7.169], [2.99, 0.054, 10.757], [3.737, 4.37, 6.331], [4.291, 7.07, 16.524], [5.783, 1.675, 5.76], [3.136, 2.977, 5.766], [1.356, 6.147, 14.42], [4.432, 2.27, 5.033], [4.712, 6.901, 12.685], [7.929, 3.869, 6.104], [3.143, 5.93, 10.057], [1.486, 0.074, 10.213], [6.676, 9.743, 7.718], [6.801, 7.912, 5.975], [5.627, 1.62, 7.395], [6.175, 0.134, 5.318], [4.45, 2.786, 11.181], [0.434, 5.36, 6.718], [0.163, 8.031, 6.025], [10.242, 8.481, 9.192], [0.416, 0.915, 11.095], [5.057, 0.046, 12.403], [8.69, 6.419, 18.015], [0.928, 6.899, 6.931], [2.892, 5.455, 8.508], [7.207, 5.324, 5.993], [4.585, 10.243, 10.914], [3.641, 0.882, 17.168], [2.378, 7.181, 10.666], [7.619, 0.727, 15.665], [10.205, 4.546, 17.419], [1.512, 0.27, 21.954], [10.256, 8.375, 23.964], [3.96, 4.134, 19.438], [1.923, 9.592, 15.59], [3.259, 1.687, 22.437], [0.169, 9.15, 16.662], [10.407, 1.398, 20.024], [6.76, 0.317, 23.909], [3.33, 0.578, 15.623], [10.257, 6.935, 22.441], [6.726, 6.894, 20.272], [4.045, 2.432, 17.518], [7.652, 6.769, 16.045], [5.007, 8.05, 22.15], [4.909, 0.03, 17.785], [1.632, 0.41, 19.802], [1.188, 3.67, 16.424], [5.008, 9.523, 23.539], [8.519, 5.522, 21.955], [3.258, 0.318, 23.91], [8.505, 8.047, 22.153], [7.511, 2.999, 15.915], [3.345, 1.492, 20.212], [5.803, 7.574, 16.285], [6.754, 8.376, 23.967], [5.008, 2.801, 22.147], [6.76, 5.566, 23.909], [5.008, 4.273, 23.538], [8.251, 5.576, 19.846], [9.56, 7.857, 14.635], [10.261, 5.566, 23.914], [3.258, 5.568, 23.912], [3.259, 8.378, 23.965], [8.519, 0.27, 21.955], [1.51, 5.52, 21.955], [10.26, 0.316, 23.912], [6.859, 0.002, 17.372], [10.028, 6.881, 20.268], [8.508, 2.799, 22.152], [6.745, 2.033, 17.821], [1.133, 8.904, 19.402], [8.901, 3.186, 14.511], [1.508, 8.048, 22.154], [4.282, 6.348, 18.003], [1.477, 6.948, 19.784], [3.257, 6.938, 22.439], [6.756, 6.937, 22.441], [1.508, 9.523, 23.54], [3.342, 6.898, 20.375], [0.313, 0.558, 14.889], [9.136, 2.801, 17.303], [5.013, 0.274, 21.954], [10.26, 3.126, 23.962], [8.509, 9.522, 23.54], [6.756, 3.127, 23.963], [1.511, 2.798, 22.15], [1.511, 4.272, 23.539], [8.559, 2.086, 19.215], [3.26, 3.126, 23.964], [8.363, 0.037, 18.682], [5.034, 5.806, 19.82], [6.757, 1.689, 22.439], [3.156, 8.193, 16.395], [8.011, 8.837, 16.704], [8.512, 4.272, 23.539], [5.097, 2.493, 19.395], [6.822, 1.842, 20.308], [9.254, 9.86, 15.204], [10.26, 1.685, 22.438], [5.009, 5.523, 21.953], [1.291, 5.64, 18.294], [9.445, 4.026, 19.39], [3.062, 4.456, 17.309], [1.932, 8.928, 13.818], [0.726, 2.649, 14.367], [9.686, 5.994, 13.001], [3.954, 5.718, 15.61], [8.535, 4.172, 12.391], [6.557, 0.925, 13.514], [7.238, 6.543, 14.082], [7.129, 2.205, 11.941], [9.603, 5.622, 15.765], [9.532, 8.628, 18.418], [2.49, 7.146, 12.824], [8.37, 7.789, 12.644], [6.012, 2.853, 14.606], [6.56, 4.393, 19.505], [2.237, 0.477, 17.898], [2.555, 2.967, 13.13], [8.188, 9.787, 13.471], [5.531, 5.091, 14.122]]}, "structure_after_r2SCAN": {"cell_angstrom": [10.5, 10.5, 29.0], "elements": "O O O O O Si Si O Si Si Si Si O O O O O O Si O O O Si O Si Si O Si Si O O O O O O Si O O O O Si O O O O Si Si Si O O O Si Si Si O O O O O O O Si O O O Si O O Si Si O O Hf O O O Hf Hf O O O O Hf O O Hf O O Hf O Hf O O O Hf O O O O O Hf Hf O O O O O O O Hf O O O O O O O Hf Hf Hf Hf O O O O O Hf O O Hf Hf O O Hf Hf O O Hf Hf O Hf Hf O O O Gd O Gd O O Gd Dy O O O Gd Gd Dy O O O O O Gd", "tags": "00011101110100101100001110110011101000110001010010101100001001111000111112211211212111211122221112222112222221121112112221112222221211211211122111111111111111111111", "positions_angstrom": [[0.65, 7.372, 8.486], [7.923, 1.244, 8.715], [8.606, 9.774, 5.702], [10.473, 3.339, 12.265], [0.682, 9.24, 10.292], [7.986, 6.652, 9.811], [7.054, 9.508, 6.145], [6.951, 7.28, 10.988], [8.169, 2.828, 9.061], [3.002, 3.447, 11.57], [3.577, 5.791, 7.077], [5.312, 7.313, 11.097], [9.646, 9.429, 8.01], [1.666, 3.479, 5.15], [7.051, 5.368, 16.105], [0.365, 2.667, 7.248], [9.035, 7.928, 10.06], [4.818, 6.239, 10.007], [6.63, 6.561, 6.88], [2.725, 1.775, 6.772], [2.504, 6.864, 6.478], [7.392, 6.573, 8.325], [0.327, 2.6, 10.887], [1.867, 2.967, 10.462], [6.09, 3.327, 11.22], [6.426, 0.661, 8.452], [5.524, 0.575, 9.781], [10.409, 6.746, 14.335], [10.016, 9.482, 6.442], [9.395, 3.806, 5.377], [9.578, 2.884, 9.88], [8.664, 5.367, 10.377], [4.882, 8.774, 10.612], [0.58, 0.2, 6.259], [6.282, 4.712, 12.052], [1.262, 1.297, 7.261], [8.175, 3.65, 7.69], [7.003, 2.709, 5.451], [6.794, 3.378, 9.76], [2.961, 5.05, 11.31], [0.353, 3.848, 6.101], [1.536, 0.612, 8.69], [5.041, 6.431, 7.169], [3.012, 0.074, 10.77], [3.737, 4.37, 6.331], [4.486, 7.614, 16.317], [5.783, 1.675, 5.76], [3.136, 2.977, 5.766], [1.463, 6.486, 14.328], [4.432, 2.27, 5.033], [4.783, 7.076, 12.615], [7.929, 3.869, 6.104], [3.186, 6.032, 10.01], [1.504, 0.136, 10.233], [6.676, 9.743, 7.718], [6.801, 7.912, 5.975], [5.627, 1.62, 7.395], [6.175, 0.134, 5.318], [4.513, 2.92, 11.165], [0.434, 5.36, 6.718], [0.163, 8.031, 6.025], [10.281, 8.514, 9.189], [0.482, 1.009, 11.143], [5.092, 0.161, 12.405], [8.911, 6.917, 17.843], [0.928, 6.899, 6.931], [2.892, 5.455, 8.508], [7.207, 5.324, 5.993], [4.621, 10.335, 10.921], [3.865, 1.414, 16.984], [2.475, 7.339, 10.562], [7.848, 1.192, 15.609], [10.388, 5.099, 17.343], [1.774, 0.995, 21.758], [10.518, 9.101, 23.768], [4.225, 4.768, 19.288], [2.071, 10.109, 15.437], [3.521, 2.412, 22.241], [0.359, 9.572, 16.503], [10.678, 2.046, 19.867], [7.022, 1.042, 23.713], [3.524, 1.089, 15.442], [10.519, 7.66, 22.244], [6.985, 7.548, 20.082], [4.282, 2.96, 17.383], [7.838, 7.216, 15.88], [5.27, 8.775, 21.954], [5.123, 0.52, 17.561], [1.876, 1.031, 19.631], [1.35, 4.168, 16.413], [5.27, 10.248, 23.343], [8.781, 6.247, 21.759], [3.52, 1.043, 23.714], [8.767, 8.773, 21.957], [7.668, 3.456, 15.86], [3.583, 2.143, 20.034], [5.994, 8.036, 15.94], [7.016, 9.101, 23.771], [5.27, 3.526, 21.951], [7.022, 6.291, 23.713], [5.27, 4.998, 23.342], [8.472, 6.167, 19.692], [9.619, 8.218, 14.562], [10.523, 6.292, 23.718], [3.52, 6.293, 23.716], [3.521, 9.103, 23.769], [8.781, 0.995, 21.759], [1.773, 6.245, 21.759], [10.522, 1.041, 23.716], [7.087, 0.516, 17.312], [10.279, 7.528, 20.094], [8.771, 3.524, 21.956], [6.938, 2.54, 17.726], [1.396, 9.532, 19.271], [9.055, 3.635, 14.479], [1.77, 8.773, 21.958], [4.553, 6.972, 17.829], [1.738, 7.56, 19.632], [3.519, 7.663, 22.243], [7.018, 7.662, 22.244], [1.771, 10.248, 23.344], [3.608, 7.57, 20.192], [0.427, 0.971, 14.798], [9.31, 3.354, 17.234], [5.275, 0.999, 21.758], [10.522, 3.851, 23.766], [8.771, 10.247, 23.343], [7.019, 3.852, 23.767], [1.773, 3.524, 21.954], [1.773, 4.997, 23.343], [8.806, 2.645, 19.103], [3.523, 3.851, 23.768], [8.625, 0.614, 18.58], [5.288, 6.458, 19.634], [7.02, 2.414, 22.243], [3.363, 8.751, 16.205], [8.164, 9.318, 16.637], [8.774, 4.997, 23.343], [5.322, 3.115, 19.244], [7.059, 2.517, 20.161], [9.381, 10.258, 15.098], [10.522, 2.41, 22.242], [5.272, 6.248, 21.757], [1.481, 6.251, 18.169], [9.663, 4.613, 19.293], [3.239, 5.008, 17.201], [1.963, 9.333, 13.72], [0.838, 3.079, 14.36], [9.834, 6.413, 12.844], [4.064, 6.238, 15.483], [8.61, 4.485, 12.393], [6.477, 1.169, 13.599], [7.424, 6.83, 13.922], [7.143, 2.361, 12.024], [9.723, 5.996, 15.627], [9.752, 9.16, 18.329], [2.576, 7.523, 12.732], [8.454, 8.164, 12.51], [6.153, 3.222, 14.606], [6.796, 5.046, 19.351], [2.452, 1.055, 17.728], [2.649, 3.164, 13.101], [8.194, 10.111, 13.458], [5.653, 5.452, 14.063]]}, "notes_on_the_results": {"known_limit": "Where our DFT code holds a lanthanide's 4f shell in the core, it uses pslibrary's PAW files with an added f projector. That projector was set by agreement with VASP, so a repeat in VASP isn't wholly independent. "}, "run_times": ["melt and quench of 2 cells with the learned potential PET-MAD, 64 runs (164 atoms): 1,963 to 4,196 s each on 4 vCPUs (AMD EPYC, Intel Xeon).", "r²SCAN relaxation in VASP, 128 runs (164 atoms): 984 to 3,728 s each on 16 vCPUs (AMD EPYC, Intel Xeon).", "HSE06 single point in VASP, 4 runs (164 atoms): 1,331 to 1,927 s each on 16 vCPUs (AMD EPYC, Intel Xeon)."]}